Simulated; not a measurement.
{"material": "amorphous SiO₂/largely crystalline HfO₂ with an oxide layer of 75% Ag and 25% B", "family": "dipole layers between amorphous silica and largely crystalline hafnia", "design": {"dopant": "B", "codopant": "Ag", "share": 75}, "added_cations_1e14_per_cm2": {"Ag": 5.44, "B": 1.81}, "method": "Learned potentials made this structure. NEP89 quenched the two films, and PET-MAD relaxed them, and then, with every mass set to 25 u, melted the middle of the stack at 5000 K, held it at 3200 K for 4.5 ps, cooled it to 1400 K in 9 ps and then to 100 K, and relaxed it. r²SCAN at 500 eV (PAW, Γ point, dipole correction) then relaxed it for up to 12 steps, towards 0.12 eV/Å. Atoms tagged 0 stayed where the potentials put them, and those tagged 2 moved as one body. The undoped stacks' and crystalline oxides' values were calculated beforehand in the DFT code, with the same PAW files. A threshold shift is the vacuum step of a blank, which is the same stack with a layer of HfO₂, less this stack's.", "check_against_measurements": "This method missed its check: for six elements, differences between mean shifts were 0.32 V off, where 0.25 was allowed and predicting no change gives 0.44. That supports a large change's direction, and not its size. The other quantities are unchecked. No measured shift was compared for Ag. No measured shift was compared for B.", "limits": "There is no silicon channel, gate metal or fixed charge, and the layer was put at the interface by hand. The potentials have no explicit long-range electrostatics. PET-MAD's energies favour large dipoles more than r²SCAN's do, so it probably exaggerates differences between layers. The slab's free faces can set its gap. The melt's height is fixed by an assumed volume for each oxide, which the added thickness mostly repeats.", "note": "This is one small glass. Its step scatters from glass to glass by 0.6 to 1.2 V, depending on the layer, so only the mean of many is a prediction. A state's shares are as the DFT code divides it among the atoms, and another division would give other shares.", "zero_of_the_shifts": "The blank only adds HfO₂ to HfO₂, which should shift nothing, yet its vacuum step lies 0.26 ± 0.05 V from that of the stack with no layer, for an unknown cause. So the zero of these shifts is unsure by about that much, and those from the blank were mostly more negative than the measured ones.", "threshold_shift_of_all_cells_V": {"mean": -0.777, "standard_error": 0.094, "cells": 124, "mean_from_the_stack_with_no_layer": -0.51}, "r2SCAN": {"vacuum_step_hafnia_less_silica_eV": -0.872, "slab_gap_eV": 2.631, "highest_filled_state_shares": {"Si": 0.02, "O": 0.36, "Hf": 0.0, "Ag": 0.61, "B": 0.0}, "lowest_empty_state_shares": {"Si": 0.06, "O": 0.46, "Hf": 0.0, "Ag": 0.45, "B": 0.02}, "threshold_shift_V": -0.822, "largest_force_left_eV_per_angstrom": 0.059, "dopants": {"Ag": {"effective_coordination_number": 2.94, "oxygen_bond_angstrom": 2.246, "share_of_its_oxygens_on_Si": 0.88, "share_of_its_oxygens_on_Hf": 0.19}, "B": {"effective_coordination_number": 2.48, "oxygen_bond_angstrom": 1.306, "share_of_its_oxygens_on_Si": 0.4, "share_of_its_oxygens_on_Hf": 0.4}}, "Si_O_Si_bridges": 42, "oxygens_on_one_Si": 12, "O_O_bonds": 0}, "structure_from_the_learned_potentials": {"cell_angstrom": [10.5, 10.5, 29.0], "elements": "Si O O O O O Si O O O O O Si Si O Si O O O Si O O O Si O Si Si Si O O Si Si O Si Si Si O O O Si Si O Si O O Si O O O O O Si O Si O O O O Si O Si O Si O O O O O O O O O O O O O O O Hf Hf O O O O O Hf Hf Hf Hf O O O O O O O Hf O Hf Hf O Hf O Hf Hf O O O O O Hf O O O O O O Hf O O O Hf O O Hf Hf O Hf O O Hf O Hf Hf O Hf O O O O O O Hf Hf Ag Ag O Ag Ag B Ag O O O Ag B O O", "tags": "11011111001111111000010010000111011000100000100000101010101000101110011111122212122121211121221121222221222111211212211212111112221221221112221111111111111111", "positions_angstrom": [[9.813, 2.418, 12.039], [3.22, 8.37, 15.523], [5.498, 1.942, 8.03], [5.951, 6.56, 11.467], [7.554, 10.34, 14.389], [3.492, 7.133, 10.595], [2.297, 6.456, 9.71], [5.311, 6.792, 14.982], [8.62, 5.064, 6.931], [3.021, 6.167, 8.237], [3.147, 1.071, 12.574], [8.729, 1.627, 13.033], [4.385, 6.796, 11.894], [8.547, 1.128, 14.596], [3.893, 5.387, 12.552], [0.835, 0.389, 15.87], [4.93, 2.979, 12.227], [2.45, 4.68, 6.028], [6.457, 4.384, 8.259], [3.416, 8.642, 6.492], [3.221, 0.674, 7.67], [7.881, 5.992, 9.593], [1.993, 8.897, 7.288], [6.089, 3.212, 7.208], [6.202, 8.697, 19.261], [8.752, 9.887, 7.553], [2.376, 6.126, 6.722], [6.188, 8.374, 8.042], [5.011, 3.895, 6.205], [3.866, 1.638, 10.142], [4.936, 5.399, 15.749], [4.452, 1.442, 11.671], [9.232, 0.253, 6.253], [7.155, 7.171, 10.544], [4.49, 8.121, 14.589], [0.744, 7.982, 7.814], [3.233, 3.182, 8.023], [9.786, 8.64, 7.725], [1.112, 7.581, 9.343], [7.53, 5.58, 8.046], [8.826, 3.444, 6.832], [0.48, 1.343, 7.871], [0.002, 1.269, 6.311], [3.533, 9.895, 5.461], [1.601, 5.255, 10.472], [3.462, 3.5, 6.424], [7.404, 2.807, 6.36], [4.726, 8.61, 7.425], [8.807, 0.345, 8.872], [3.287, 2.171, 5.517], [7.934, 1.989, 15.799], [3.953, 1.818, 8.572], [0.741, 2.231, 12.788], [2.821, 0.724, 6.064], [2.812, 3.366, 13.765], [9.991, 2.781, 5.904], [5.658, 0.456, 11.78], [9.069, 2.975, 8.374], [4.237, 4.004, 13.319], [6.768, 6.92, 7.624], [9.789, 1.638, 8.931], [0.836, 6.633, 6.884], [2.137, 1.898, 13.527], [7.237, 9.408, 7.379], [4.132, 7.954, 12.991], [10.049, 1.748, 10.525], [9.997, 0.62, 15.031], [3.229, 7.18, 5.81], [1.272, 0.677, 5.55], [8.422, 7.711, 11.326], [9.219, 3.883, 11.882], [6.382, 8.349, 9.652], [1.362, 3.678, 17.872], [9.028, 5.332, 19.821], [1.227, 1.871, 19.766], [10.15, 5.393, 23.49], [2.093, 5.399, 23.529], [7.661, 3.651, 21.721], [2.542, 2.013, 18.267], [0.945, 0.144, 23.11], [9.158, 3.686, 17.822], [10.187, 3.643, 21.532], [2.094, 8.892, 23.529], [6.597, 0.528, 18.397], [4.895, 5.405, 23.471], [10.449, 0.216, 19.397], [3.525, 8.898, 21.994], [10.449, 3.727, 19.403], [2.517, 5.375, 17.986], [3.735, 7.201, 17.928], [4.896, 1.904, 23.472], [8.67, 7.176, 18.074], [10.187, 7.145, 21.533], [4.936, 7.15, 21.512], [1.035, 9.01, 19.082], [6.306, 5.624, 19.485], [8.778, 5.401, 22.017], [5.468, 9.408, 14.682], [8.778, 1.901, 22.016], [0.945, 7.146, 23.111], [7.663, 7.153, 21.721], [6.186, 0.153, 23.104], [4.895, 8.902, 23.468], [2.39, 8.687, 17.503], [0.947, 3.644, 23.111], [2.407, 0.145, 21.711], [4.935, 3.648, 21.516], [1.013, 9.332, 16.145], [3.352, 5.351, 16.105], [3.723, 5.392, 19.823], [6.188, 3.652, 23.104], [9.096, 1.894, 19.782], [6.788, 3.269, 18.558], [7.335, 5.403, 23.534], [4.08, 1.866, 19.828], [2.41, 3.648, 21.714], [10.15, 8.901, 23.488], [7.832, 9.076, 18.178], [3.759, 8.869, 19.936], [2.097, 1.894, 23.529], [3.451, 0.074, 17.924], [6.188, 7.152, 23.101], [7.145, 9.003, 16.324], [1.037, 5.478, 19.62], [4.964, 7.142, 19.467], [7.766, 5.219, 17.991], [1.167, 6.938, 17.6], [3.526, 1.897, 21.997], [7.338, 1.904, 23.539], [7.659, 0.154, 21.722], [5.137, 3.841, 19.423], [7.335, 8.904, 23.535], [3.526, 5.4, 21.996], [4.913, 10.475, 19.364], [2.407, 7.148, 21.709], [8.777, 8.903, 22.015], [9.096, 8.988, 19.899], [0.948, 1.042, 17.363], [3.842, 3.561, 17.965], [4.934, 0.151, 21.515], [10.155, 1.895, 23.485], [10.186, 0.141, 21.53], [10.368, 7.141, 19.295], [8.052, 1.904, 17.832], [9.936, 5.904, 10.85], [7.993, 9.112, 12.732], [10.192, 6.092, 14.25], [7.23, 0.35, 10.462], [1.439, 7.245, 14.837], [9.325, 5.782, 15.114], [7.079, 3.569, 11.934], [5.201, 4.239, 14.578], [9.124, 0.1, 17.844], [5.966, 5.269, 16.975], [1.262, 5.223, 12.753], [6.704, 9.561, 15.198], [1.975, 1.136, 14.942], [8.453, 5.492, 15.959]]}, "structure_after_r2SCAN": {"cell_angstrom": [10.5, 10.5, 29.0], "elements": "Si O O O O O Si O O O O O Si Si O Si O O O Si O O O Si O Si Si Si O O Si Si O Si Si Si O O O Si Si O Si O O Si O O O O O Si O Si O O O O Si O Si O Si O O O O O O O O O O O O O O O Hf Hf O O O O O Hf Hf Hf Hf O O O O O O O Hf O Hf Hf O Hf O Hf Hf O O O O O Hf O O O O O O Hf O O O Hf O O Hf Hf O Hf O O Hf O Hf Hf O Hf O O O O O O Hf Hf Ag Ag O Ag Ag B Ag O O O Ag B O O", "tags": "11011111001111111000010010000111011000100000100000101010101000101110011111122212122121211121221121222221222111211212211212111112221221221112221111111111111111", "positions_angstrom": [[9.97, 2.525, 11.95], [3.41, 8.439, 15.379], [5.498, 1.942, 8.03], [6.03, 6.531, 11.397], [7.658, 10.51, 14.227], [3.543, 7.148, 10.548], [2.324, 6.462, 9.705], [5.538, 6.891, 14.824], [8.62, 5.064, 6.931], [3.021, 6.167, 8.237], [3.255, 1.117, 12.556], [8.912, 1.735, 12.934], [4.474, 6.817, 11.819], [8.726, 1.218, 14.471], [3.991, 5.422, 12.508], [0.971, 0.409, 15.763], [5.052, 3.02, 12.155], [2.45, 4.68, 6.028], [6.457, 4.384, 8.259], [3.416, 8.642, 6.492], [3.221, 0.674, 7.67], [7.944, 6.006, 9.567], [1.993, 8.897, 7.288], [6.089, 3.212, 7.208], [6.456, 8.76, 18.995], [8.752, 9.887, 7.553], [2.376, 6.126, 6.722], [6.188, 8.374, 8.042], [5.011, 3.895, 6.205], [3.906, 1.651, 10.138], [5.147, 5.514, 15.608], [4.541, 1.486, 11.642], [9.232, 0.253, 6.253], [7.221, 7.187, 10.502], [4.676, 8.202, 14.445], [0.744, 7.982, 7.814], [3.233, 3.182, 8.023], [9.786, 8.64, 7.725], [1.13, 7.583, 9.342], [7.53, 5.58, 8.046], [8.826, 3.444, 6.832], [0.48, 1.343, 7.871], [0.002, 1.269, 6.311], [3.533, 9.895, 5.461], [1.662, 5.241, 10.457], [3.462, 3.5, 6.424], [7.404, 2.807, 6.36], [4.726, 8.61, 7.425], [8.807, 0.345, 8.872], [3.287, 2.171, 5.517], [8.163, 2.123, 15.653], [3.953, 1.818, 8.572], [0.908, 2.401, 12.707], [2.821, 0.724, 6.064], [3.009, 3.41, 13.77], [9.991, 2.781, 5.904], [5.727, 0.473, 11.734], [9.069, 2.975, 8.374], [4.407, 4.055, 13.268], [6.768, 6.92, 7.624], [9.789, 1.638, 8.931], [0.836, 6.633, 6.884], [2.269, 1.99, 13.479], [7.237, 9.408, 7.379], [4.28, 8.021, 12.867], [10.159, 1.758, 10.49], [10.138, 0.602, 14.901], [3.229, 7.18, 5.81], [1.272, 0.677, 5.55], [8.475, 7.77, 11.272], [9.354, 3.971, 11.739], [6.409, 8.364, 9.644], [1.61, 3.729, 17.644], [9.309, 5.413, 19.604], [1.511, 1.948, 19.571], [10.446, 5.462, 23.261], [2.389, 5.468, 23.3], [7.957, 3.72, 21.492], [2.796, 2.072, 18.052], [1.241, 0.213, 22.881], [9.415, 3.768, 17.625], [10.484, 3.712, 21.304], [2.39, 8.962, 23.3], [6.851, 0.598, 18.182], [5.191, 5.474, 23.242], [10.718, 0.276, 19.178], [3.822, 8.967, 21.766], [10.727, 3.787, 19.181], [2.761, 5.438, 17.785], [3.97, 7.262, 17.732], [5.192, 1.973, 23.244], [8.939, 7.233, 17.837], [10.483, 7.214, 21.304], [5.232, 7.219, 21.284], [1.3, 9.067, 18.922], [6.595, 5.674, 19.357], [9.074, 5.47, 21.788], [5.626, 9.502, 14.548], [9.074, 1.97, 21.788], [1.242, 7.215, 22.883], [7.959, 7.222, 21.493], [6.482, 0.222, 22.876], [5.191, 8.971, 23.24], [2.651, 8.757, 17.341], [1.243, 3.714, 22.883], [2.703, 0.214, 21.482], [5.231, 3.717, 21.288], [1.201, 9.362, 16.015], [3.546, 5.456, 15.883], [3.993, 5.457, 19.595], [6.484, 3.721, 22.875], [9.37, 1.962, 19.564], [7.038, 3.356, 18.335], [7.631, 5.472, 23.305], [4.351, 1.94, 19.596], [2.706, 3.717, 21.486], [10.446, 8.97, 23.26], [8.098, 9.122, 17.939], [4.039, 8.928, 19.702], [2.393, 1.963, 23.3], [3.703, 0.148, 17.705], [6.484, 7.222, 22.872], [7.396, 9.055, 16.091], [1.309, 5.535, 19.405], [5.251, 7.19, 19.232], [8.006, 5.282, 17.834], [1.41, 7.005, 17.403], [3.823, 1.966, 21.768], [7.634, 1.973, 23.31], [7.955, 0.223, 21.494], [5.382, 3.908, 19.192], [7.631, 8.973, 23.306], [3.822, 5.469, 21.768], [5.177, 10.54, 19.137], [2.703, 7.217, 21.481], [9.073, 8.972, 21.787], [9.355, 9.046, 19.668], [1.132, 1.073, 17.25], [4.086, 3.622, 17.732], [5.23, 0.22, 21.287], [10.451, 1.964, 23.257], [10.482, 0.21, 21.301], [10.629, 7.205, 19.077], [8.306, 1.972, 17.669], [10.038, 6.082, 10.964], [8.085, 9.272, 12.578], [10.388, 6.032, 14.182], [7.241, 0.437, 10.384], [1.619, 7.258, 14.736], [9.453, 5.754, 14.978], [7.209, 3.624, 11.769], [5.438, 4.323, 14.467], [9.363, 0.16, 17.636], [6.096, 5.427, 16.909], [1.419, 5.2, 12.692], [6.879, 9.66, 15.022], [2.086, 1.228, 14.882], [8.504, 5.489, 15.749]]}, "run_times": ["melt and quench of 2 cells with the learned potential PET-MAD, 64 runs (158 atoms): 3,214 to 6,331 s each on 4 vCPUs (AMD EPYC, Intel Xeon).", "r²SCAN relaxation, 126 runs (158 atoms): 135 to 856 s each on 16 vCPUs (AMD EPYC, Intel Xeon).", "HSE06 single point, 4 runs (158 atoms): 378 to 540 s each on 16 vCPUs (AMD EPYC)."]}